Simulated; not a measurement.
{"formula": "PrRuGe", "space_group": "P4/nmm", "property": "orbital make-up of the electronic states", "method": {"name": "r²SCAN, with Löwdin's projections of the states", "program": "our DFT code", "known_error": "In our tests on 61 crystals, our DFT code and VASP agreed within 0.05 eV on a centre and 1 point on a share nine times in ten, but another choice of orbitals often changes a share by 10 to 60% of itself, and typically moves a centre by 0.1 eV, or by 0.3 for an early metal's d and 0.7 for a metal's p."}, "notes": ["Our DFT code projects the states on free atoms' orbitals, made orthogonal by Löwdin's method, and our own script averages over energy, so counts and shares are approximate.", "A shell's centre is the mean energy of the middle 80% of its filled states, over all its element's atoms, and its marks are the means around their 10% and 90% points. Its count includes its share of the bonds, so a formally empty shell has one too.", "Energies are from the Fermi level, and states are counted down to −12 eV, or −17 for Pr 5d, Ge 4s and Ge 4p. A shell may have gaps between its marks, so its centre is a mean and needn't be a level. Weight in a distant band can pull a mark far out, and the centre too.", "Densities of states are of both spins, and are converged to about 5%, except beside narrow peaks and in dips. Those at the Fermi level are averaged over about 0.1 eV, so beside a steep edge they take in its tail.", "The rest of the states lies in shells that aren't named, such as most elements' outer s, or in no orbital, as between the atoms. Most metals' empty p shells aren't projected on, so their neighbours' counts and shares take in part of that weight.", "The d shell of Pr is wide enough to take in part of the neighbours' states, so its weight in the filled states and at the Fermi level can be too high.", "The remaining notes are on the crystal's structure and ground state.", "Pr is calculated as trivalent, with its 4f electrons held in the core, so their moment and levels are left out. Its PAW file is pslibrary's, regenerated with an added f projector that was set by agreement with VASP."], "caution": "The crystal's structure or ground state is in some doubt; see the notes after the results.", "values": {"filled_shells": {"Pr 5d": {"electrons_per_atom": 2.2, "centre_eV": -2.01, "lower_mark_eV": -6.1, "upper_mark_eV": -0.2}, "Ru 4d": {"electrons_per_atom": 7.4, "centre_eV": -2.25, "lower_mark_eV": -4.4, "upper_mark_eV": -0.8}, "Ge 4s": {"electrons_per_atom": 1.3, "centre_eV": -9.04, "lower_mark_eV": -9.6, "upper_mark_eV": -6.0}, "Ge 4p": {"electrons_per_atom": 2.8, "centre_eV": -3.01, "lower_mark_eV": -4.5, "upper_mark_eV": -0.9}}, "states_at_the_fermi_level_per_eV_per_atom": 0.74, "mean_states_per_eV_per_atom_in_ranges_from_the_fermi_level": {"−1.5 to 0 eV": 0.96, "−0.3 to 0 eV": 0.8, "0 to 0.3 eV": 0.63, "0 to 1.5 eV": 0.63}, "shares_at_the_fermi_level_percent": {"Pr 5d": 46, "Ru 4d": 30, "Ge 4p": 15, "the rest": 8}, "states_at_the_fermi_level_per_eV_per_atom_of_its_element": {"Pr 5d": 1.02, "Ru 4d": 0.67, "Ge 4s": 0.01, "Ge 4p": 0.34}}, "structure": {"origin_choice": 2, "cell": {"a": 4.312, "c": 6.959}, "sites": [["Pr", "2c", 0.25, 0.25, 0.3123], ["Ru", "2a", 0.75, 0.25, 0], ["Ge", "2c", 0.25, 0.25, 0.8144]], "relaxed_in": "r²SCAN", "starting_structure": "a calculated one from the Materials Project"}, "ground_state": {"method": "r²SCAN", "program": "our DFT code", "energy_above_hull_meV_per_atom": 0, "magnetic_order_without_4f_moments": "none"}, "notes_on_the_results": {"notes": ["Within 1.5 eV of the Fermi level the density of states, per eV and atom and averaged over about 0.1 eV, is highest (1.56) at the lower end of that range. Within 1.5 eV of the Fermi level it is lowest (0.41) at +0.65 eV.", "The remaining notes are on the crystal's structure and ground state.", "Learned potentials relaxed some other structures of this formula and put them higher, and DFT didn't calculate them, so one may still be lower."]}, "run_times": {"this_property": ["Our DFT code, r²SCAN single point with density of states (6 atoms, 320 k-points, 2,250-point k-mesh for the density of states): 34 s on 4 vCPUs (AMD EPYC)."]}}